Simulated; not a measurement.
{"formula": "BiBO3", "space_group": "P2_1/c", "property": "phonon spectrum", "method": {"name": "harmonic phonons by finite displacements in r²SCAN", "program": "The DFT code for the forces and phonopy 4.13 for the interpolation, with our own scripts for the force constants and sums", "known_error": "In our tests of r²SCAN on insulators without moments, the highest optical frequency at Γ, without any longitudinal shift, was typically 1.3% from the measured one (91 crystals) and the entropy at 298 K 1.2% (62), with nine in ten within about 6 and 4%, but one soft polar mode was 30% too low."}, "notes": ["The force constants are from frozen waves at 10 distinct wavevectors, on a superlattice that is at least 13 Å across.", "The LO–TO splitting is from Born charges and ε∞ found by perturbation theory with r²SCAN.", "The optical frequencies at Γ are without the shift of the longitudinal modes.", "The sums over the modes are given whether or not the crystal survives to each temperature, and leave out anharmonicity and thermal expansion.", "An instability between the calculated wavevectors could be missed, as could a weak one to a uniform strain.", "The Debye temperature is that of a Debye spectrum with the same mean frequency, and can lie far from the usual one, which rests on the sound waves.", "The dispersion's lines are in the reciprocal axes of the conventional cell, and run from Γ up to the wave that doubles the primitive cell. A point with * is interpolated, which is least sure for the lowest branches, and can make a real mode imaginary. At ζ = 0 the longitudinal modes have their shift for that direction.", "Wavevectors q are in the reciprocal axes of the conventional cell.", "The vibrations are calculated without spin–orbit coupling, which can shift them with such heavy atoms.", "The remaining notes are on the crystal's structure and ground state.", "With spin–orbit coupling a gap in r²SCAN is usually too narrow, so it needn't be nearer the real one than the gap without."], "values": {"has_imaginary_modes": false, "highest_frequency_cm-1": 1355, "optical_frequencies_at_gamma_cm-1": [56, 61, 77, 79, 88, 93, 99, 107, 116, 130, 141, 141, 145, 152, 171, 176, 178, 189, 200, 203, 226, 228, 233, 237, 251, 286, 293, 308, 338, 351, 365, 391, 419, 570, 575, 576, 589, 621, 622, 634, 635, 718, 726, 728, 733, 935, 938, 940, 942, 1192, 1213, 1218, 1224, 1232, 1246, 1253, 1271], "highest_longitudinal_frequency_at_gamma_cm-1": 1355, "frequencies_at_zone_boundary_cm-1": {"q = (1/2, 0, 1/2)": [39, 39, 61, 61, 79, 79, 84, 84, 114, 114, 118, 118, 126, 126, 137, 137, 180, 180, 183, 183, 204, 204, 218, 218, 239, 239, 268, 268, 314, 314, 348, 348, 368, 368, 414, 414, 573, 573, 582, 582, 615, 615, 617, 617, 722, 722, 736, 736, 938, 938, 943, 943, 1207, 1207, 1214, 1214, 1241, 1241, 1331, 1331], "q = (1/2, 0, 0)": [42, 50, 50, 56, 60, 65, 76, 96, 97, 99, 116, 126, 130, 138, 146, 152, 157, 172, 180, 184, 194, 208, 211, 219, 234, 241, 244, 244, 293, 336, 346, 346, 350, 402, 403, 426, 570, 572, 580, 582, 615, 617, 618, 622, 724, 728, 730, 735, 936, 940, 941, 944, 1195, 1209, 1215, 1223, 1242, 1242, 1305, 1336], "q = (0, 0, 1/2)": [43, 43, 57, 57, 62, 62, 92, 92, 103, 103, 105, 105, 139, 139, 152, 152, 162, 162, 178, 178, 202, 202, 217, 217, 233, 233, 285, 285, 296, 296, 344, 344, 360, 360, 411, 411, 572, 572, 587, 587, 621, 621, 633, 633, 726, 726, 738, 738, 936, 936, 941, 941, 1206, 1206, 1232, 1232, 1242, 1242, 1264, 1264], "q = (0, 1/2, 0)": [45, 45, 61, 61, 68, 68, 82, 82, 98, 98, 118, 118, 138, 138, 147, 147, 150, 150, 180, 180, 201, 201, 215, 215, 239, 239, 254, 254, 284, 284, 331, 331, 370, 370, 380, 380, 571, 571, 585, 585, 619, 619, 641, 641, 721, 721, 726, 726, 939, 939, 944, 944, 1206, 1206, 1235, 1235, 1246, 1246, 1308, 1308], "q = (1/2, 1/2, 1/2)": [50, 50, 72, 72, 79, 79, 89, 89, 114, 114, 121, 121, 133, 133, 147, 147, 168, 168, 178, 178, 215, 215, 225, 225, 242, 242, 244, 244, 307, 307, 344, 344, 372, 372, 396, 396, 574, 574, 577, 577, 615, 615, 617, 617, 722, 722, 728, 728, 941, 941, 946, 946, 1217, 1217, 1218, 1218, 1267, 1267, 1307, 1307], "q = (1/2, 1/2, 0)": [57, 57, 61, 61, 81, 81, 90, 90, 107, 107, 111, 111, 130, 130, 148, 148, 167, 167, 183, 183, 202, 202, 209, 209, 236, 236, 243, 243, 311, 311, 360, 360, 374, 374, 388, 388, 572, 572, 577, 577, 611, 611, 623, 623, 722, 722, 728, 728, 940, 940, 947, 947, 1205, 1205, 1226, 1226, 1260, 1260, 1324, 1324], "q = (0, 1/2, 1/2)": [60, 60, 70, 70, 70, 70, 86, 86, 89, 89, 116, 116, 144, 144, 145, 145, 167, 167, 176, 176, 200, 200, 231, 231, 247, 247, 256, 256, 289, 289, 309, 309, 376, 376, 378, 378, 571, 571, 587, 587, 618, 618, 640, 640, 721, 721, 726, 726, 940, 940, 943, 943, 1218, 1218, 1233, 1233, 1256, 1256, 1278, 1278]}, "dispersion_cm-1": {"(ζ, 0, 0)": {"ζ = 0": [0, 0, 0, 56, 61, 77, 88, 88, 93, 99, 107, 128, 130, 141, 141, 145, 152, 171, 176, 184, 189, 200, 203, 226, 228, 234, 251, 286, 293, 308, 329, 338, 351, 391, 393, 419, 571, 576, 579, 589, 621, 622, 634, 635, 726, 728, 731, 733, 935, 938, 940, 942, 1192, 1218, 1224, 1224, 1232, 1253, 1271, 1307], "ζ = 1/4*": [25, 27, 47, 55, 60, 74, 80, 92, 93, 101, 122, 122, 131, 136, 140, 149, 161, 166, 181, 185, 187, 205, 206, 222, 231, 236, 248, 265, 291, 329, 334, 348, 348, 395, 398, 422, 571, 571, 581, 585, 618, 619, 628, 629, 725, 726, 731, 734, 937, 938, 941, 942, 1193, 1216, 1218, 1225, 1236, 1240, 1307, 1310], "ζ = 1/2": [42, 50, 50, 56, 60, 65, 76, 96, 97, 99, 116, 126, 130, 138, 146, 152, 157, 172, 180, 184, 194, 208, 211, 219, 234, 241, 244, 244, 293, 336, 346, 346, 350, 402, 403, 426, 570, 572, 580, 582, 615, 617, 618, 622, 724, 728, 730, 735, 936, 940, 941, 944, 1195, 1209, 1215, 1223, 1242, 1242, 1305, 1336]}, "(0, ζ, 0)": {"ζ = 0": [0, 0, 0, 56, 61, 78, 79, 88, 93, 99, 108, 116, 130, 141, 141, 145, 152, 171, 176, 178, 197, 203, 210, 228, 233, 237, 251, 270, 286, 293, 320, 338, 351, 365, 391, 448, 571, 575, 576, 589, 621, 628, 634, 635, 718, 726, 729, 733, 935, 938, 940, 942, 1213, 1218, 1224, 1232, 1245, 1253, 1271, 1328], "ζ = 1/4*": [29, 46, 52, 58, 62, 72, 85, 91, 96, 106, 112, 117, 128, 138, 144, 147, 152, 166, 171, 185, 187, 202, 216, 226, 236, 237, 253, 279, 291, 302, 308, 312, 343, 346, 407, 429, 570, 574, 581, 592, 616, 626, 628, 646, 718, 724, 727, 730, 937, 939, 942, 943, 1205, 1214, 1227, 1232, 1248, 1262, 1273, 1321], "ζ = 1/2": [45, 45, 61, 61, 68, 68, 82, 82, 98, 98, 118, 118, 138, 138, 147, 147, 150, 150, 180, 180, 201, 201, 215, 215, 239, 239, 254, 254, 284, 284, 331, 331, 370, 370, 380, 380, 571, 571, 585, 585, 619, 619, 641, 641, 721, 721, 726, 726, 939, 939, 944, 944, 1206, 1206, 1235, 1235, 1246, 1246, 1308, 1308]}, "(0, 0, ζ)": {"ζ = 0": [0, 0, 0, 56, 61, 77, 80, 88, 93, 99, 107, 130, 136, 141, 141, 149, 152, 171, 176, 189, 200, 201, 203, 226, 228, 237, 251, 286, 293, 308, 338, 339, 351, 391, 405, 419, 571, 576, 576, 589, 621, 622, 634, 635, 726, 728, 733, 742, 935, 938, 940, 942, 1192, 1218, 1224, 1232, 1242, 1253, 1254, 1271], "ζ = 1/4*": [23, 31, 35, 58, 65, 72, 81, 94, 98, 101, 102, 123, 136, 139, 144, 154, 154, 171, 172, 187, 199, 200, 211, 224, 231, 235, 263, 290, 293, 302, 340, 340, 351, 384, 407, 416, 571, 573, 582, 589, 621, 621, 633, 635, 726, 727, 735, 741, 935, 938, 940, 942, 1196, 1216, 1226, 1231, 1240, 1250, 1258, 1269], "ζ = 1/2": [43, 43, 57, 57, 62, 62, 92, 92, 103, 103, 105, 105, 139, 139, 152, 152, 162, 162, 178, 178, 202, 202, 217, 217, 233, 233, 285, 285, 296, 296, 344, 344, 360, 360, 411, 411, 572, 572, 587, 587, 621, 621, 633, 633, 726, 726, 738, 738, 936, 936, 941, 941, 1206, 1206, 1232, 1232, 1242, 1242, 1264, 1264]}}, "density_of_states": {"bin_width_cm-1": 100, "percent_of_modes": [14, 21, 13, 10, 2, 7, 7, 7, 0, 7, 0, 0, 11, 2]}, "mean_frequency_cm-1": 472, "mean_frequency_by_element_cm-1": {"Bi": 105, "B": 882, "O": 458}, "debye_temperature_of_the_mean_frequency_K": 905, "widest_gap_cm-1": 245, "branch_groups": [{"branches": 36, "range_cm-1": [0, 448], "kinetic_energy_percent": {"O": 60, "Bi": 33}}, {"branches": 4, "range_cm-1": [567, 592], "kinetic_energy_percent": {"O": 91}}, {"branches": 4, "range_cm-1": [603, 646], "kinetic_energy_percent": {"O": 90}}, {"branches": 4, "range_cm-1": [718, 750], "kinetic_energy_percent": {"B": 74, "O": 26}}, {"branches": 4, "range_cm-1": [934, 947], "kinetic_energy_percent": {"O": 100}}, {"branches": 8, "range_cm-1": [1192, 1355], "kinetic_energy_percent": {"B": 74, "O": 26}}], "zero_point_energy_meV_per_atom": 87.8, "vibrational_free_energy_meV_per_atom": {"50 K": 87, "100 K": 85, "200 K": 74, "298 K": 56, "600 K": -32, "1000 K": -199}, "vibrational_entropy_J_per_K_mol_atoms": {"50 K": 2.4, "100 K": 6.9, "200 K": 14.6, "298 K": 20.7, "600 K": 34.2, "1000 K": 45.7}, "isochoric_heat_capacity_J_per_K_mol_atoms": {"50 K": 4.3, "100 K": 8.7, "200 K": 13.7, "298 K": 16.8, "600 K": 21.5, "1000 K": 23.5}, "isochoric_specific_heat_at_298_K_J_per_g_K": 0.313, "mean_on_site_force_constant_N_per_m": {"Bi": 206, "B": 596, "O": 295}, "rms_displacement_along_one_axis_at_298_K_Å": {"Bi": 0.086, "B": 0.091, "O": 0.113}, "rms_displacement_along_one_axis_at_0_K_Å": {"Bi": 0.032, "B": 0.054, "O": 0.063}, "rms_displacement_by_axis_at_298_K_Å": {"Bi": {"a": 0.086, "b": 0.084, "c": 0.084}, "B": {"a": 0.087, "b": 0.085, "c": 0.093}, "O": {"a": 0.109, "b": 0.102, "c": 0.117}}}, "structure": {"cell": {"a": 6.616, "b": 5.052, "c": 8.321, "beta": 109.25}, "sites": [["Bi", "4e", 0.2414, 0.2395, 0.1237], ["B", "4e", 0.2895, 0.7472, 0.8878], ["O", "4e", 0.1651, 0.6229, 0.4663], ["O", "4e", 0.2614, 0.0223, 0.363], ["O", "4e", 0.4296, 0.615, 0.3281]], "relaxed_in": "r²SCAN", "starting_structure": "a measured one from the Crystallography Open Database"}, "ground_state": {"method": "r²SCAN", "program": "dft", "energy_above_hull_meV_per_atom": 0, "magnetic_order": "none"}, "notes_on_the_results": {"notes": ["The zone's boundary is listed only where a wave doubles the cell. The softest mode there has 69% of its kinetic energy on Bi and 28% on O. O moves furthest.", "The remaining notes are on the crystal's structure and ground state.", "Without spin–orbit coupling, a wide gap in r²SCAN of an oxide of Bi is typically within about 10% of the measured edge of absorption."]}, "run_times": {"this_property": ["r²SCAN single point (20 atoms, 64 k-points): 26 s on 4 vCPUs (Intel Xeon).", "r²SCAN single point, 198 runs: from 6 s (20 atoms, 64 k-points) to 2.2 min (80 atoms, 16 k-points) on 16 vCPUs, summing to 1.9 h.", "r²SCAN DFPT permittivity and Born charges with their ground state (20 atoms, 36 k-points, further k-points of its own for the field's response): 17 s on 16 vCPUs (AMD EPYC).", "phonopy, phonon spectrum and thermal properties from given force constants (20 atoms): 6 s on 4 vCPUs (AMD EPYC).", "phonopy, phonon density of states from given force constants (20 atoms): 3 s on 4 vCPUs (AMD EPYC).", "phonopy, phonon dispersion from given force constants (20 atoms): 2 s on 4 vCPUs (AMD EPYC).", "Together these used 30 vCPU-hours."]}}